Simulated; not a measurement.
{"formula": "ZnNi4O5", "space_group": "Immm", "property": "orbital make-up of the electronic states", "method": {"name": "r²SCAN+U (U = 2.4 eV on Ni), with Löwdin's projections of the states", "program": "our DFT code", "known_error": "In our tests on eleven compounds of Cr to Ni, VASP's U, which acts on other orbitals than our DFT code's, gave the d states 1 to 9 points more of the valence edge, in one made the lowest empty state another band's, and moved the d states' centre up by up to 0.4 eV and the anion's p down by up to 0.6 in the five where those were compared, while another choice of orbitals often changes a share by 10 to 60% of itself."}, "notes": ["Our DFT code projects the states on free atoms' orbitals, made orthogonal by Löwdin's method, and our own script averages over energy, so counts and shares are approximate.", "A shell's centre is the mean energy of the middle 80% of its filled states, over all its element's atoms, and its marks are the means around their 10% and 90% points. Its count includes its share of the bonds, so a formally empty shell has one too.", "What a shell has below the lowest energy that is counted, as in the 2s bands of N, O and F, is left out, so its count can be short.", "In our tests against measurement (in arXiv:1505.05245 and arXiv:2007.11150), r²SCAN put the d states of Zn and Cd 1.6 to 3.2 eV too high.", "Energies are from the valence-band top, and states are counted down to −12 eV, or −17 for Zn 3d. A shell may have gaps between its marks, so its centre is a mean and needn't be a level. Weight in a distant band can pull a mark far out, and the centre too.", "The U lowers the filled states of the shell that it acts on and raises the empty ones, so these figures depend on its size.", "The shares of the highest filled and the lowest empty state are means over any states that are degenerate with them. Those within 0.3 eV can differ, since a flatter band nearby can outweigh that state.", "The remaining notes are on the crystal's structure and ground state.", "In our tests on oxides of divalent Mn or Ni, the gap in r²SCAN with a U was mostly too narrow, by up to 1.8 eV.", "r²SCAN+U can choose the wrong magnetic order, or give one to a crystal that really has none."], "caution": "Some of these results are doubtful; see the notes after them.", "values": {"filled_shells": {"Zn 3d": {"electrons_per_atom": 9.9, "centre_eV": -4.91, "lower_mark_eV": -6.1, "upper_mark_eV": -2.8}, "Ni 3d": {"electrons_per_atom": 8.2, "centre_eV": -2.88, "lower_mark_eV": -5.6, "upper_mark_eV": -1.2}, "O 2p": {"electrons_per_atom": 5.3, "centre_eV": -3.39, "lower_mark_eV": -6.2, "upper_mark_eV": -0.8}}, "shares_within_0.3_eV_of_the_valence_band_top_percent": {"O 2p": 66, "Ni 3d": 25, "Zn 3d": 7, "the rest": 2}, "shares_within_0.3_eV_of_the_conduction_band_bottom_percent": {"O 2p": 5, "Ni 3d": 3, "the rest": 92}, "shares_of_the_highest_filled_state_percent": {"O 2p": 70, "Ni 3d": 22, "Zn 3d": 7, "the rest": 1}, "shares_of_the_lowest_empty_state_percent": {"O 2p": 1, "the rest": 98}}, "structure": {"cell": {"a": 2.974, "b": 4.195, "c": 14.848}, "sites": [["Zn", "2a", 0, 0, 0], ["Ni", "4i", 0, 0, 0.2008], ["Ni", "4i", 0, 0, 0.3994], ["O", "2d", 0.5, 0, 0.5], ["O", "4j", 0.5, 0, 0.102], ["O", "4j", 0.5, 0, 0.3003]], "relaxed_in": "r²SCAN+U (U = 2.4 eV on Ni)", "starting_structure": "a calculated one from the Materials Project"}, "ground_state": {"method": "r²SCAN+U", "program": "our DFT code", "energy_above_hull_meV_per_atom": 24, "magnetic_order": "antiferromagnetic"}, "notes_on_the_results": {"notes": ["The rest of the states lies in shells that aren't named, such as most elements' outer s, or in no orbital, as between the atoms. At the conduction-band bottom it is so large that the named shells are a poor description. Most metals' empty p shells aren't projected on, so their neighbours' counts and shares take in part of that weight."]}, "run_times": {"this_property": ["Our DFT code, r²SCAN+U single point with density of states (20 atoms, 243 k-points, 2,527-point k-mesh for the density of states, spin-polarised): 2.8 min on 16 vCPUs (AMD EPYC)."]}}